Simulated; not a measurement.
{"film": "amorphous In–Ga–Zn oxide (In:Ga:Zn = 1:3:6)", "defect": "one H in an oxygen vacancy", "series": "Single H atoms in oxygen vacancies in amorphous In–Ga–Zn oxide (In:Ga:Zn = 1:3:6), from site to site", "method": "Plane-wave PAW DFT in our DFT code, at the one k-point (¼, ¼, ¼) and at the film's own fixed lattice. r²SCAN found the structures, with the middle of a smooth cutoff at 330 eV in the searches and then at 540 eV. HSE06, DD-PBE0 and HISS are single points at those structures, at 510 eV. DD-PBE0 has 1/ε∞ = 0.288 of exact exchange, by the film's calculated ε∞, and HISS is a double range-separated hybrid. An even number of electrons was relaxed without spin, and then tested for a lower magnetic state in r²SCAN, but in the hybrids only at saddles with a narrow gap. \"HSE06, relaxed\" is no single point, but has each structure converged again in HSE06. At each charge DFT relaxed starting structures about the site, and for a full shell that stayed there a learned potential proposed more. The lowest form at the site was taken, which needn't be the lowest in the cell. Where hops were searched, it then settled, step by step, into any lower minimum that it reaches with its electrons kept, either over less than 0.2 eV or, if that minimum is no hop away, by a way no higher than its lowest hop. Values are for the settled form unless they say otherwise. Only forms with the H on metal were searched, and a hydroxyl beside trapped electrons may lie lower. Further electrons count as the defect's if a metal within 4.2 Å of the H has a good share of them, so their trap may be a new bond beside it. Some starts at −1 moved metals or an O by 1 to 3 Å to make room for one, and how fast such a form arises is unknown. The learned potential followed up only the first round of those starts, and only where that gave a new or lower form. A formation energy has the Fermi level at the conduction edge, counts O from ½O₂ and H from ½H₂ at rest, and has Kumagai and Oba's correction for a charge's images. A level (q/q′) is the Fermi level at which those charges tie. Levels are counted from the same method's conduction edge in the perfect cell, with its atoms at rest, so a negative one is in the gap and a positive one in the band. That edge is at Γ, from a 2×2×2 mesh. Electrons that spread over more than a quarter of the atoms are the band's, and give no value. Atoms' shares and charges, lengths and harmonic wavenumbers are r²SCAN's. A free energy adds the ideal gas and three modes for each atom that comes or goes, and no other change in the film's vibrations or edges. To see whether the glass itself had relaxed, each full shell's form was undone, with any missing O put back in the best of up to 25 holes. A form one hop away wasn't, and may include such a gain. It's the end of one of the lowest few hops, and others may end lower. In, Ga and Zn count as bonded to O within 2.65, 2.35 and 2.5 Å, and to H within 2.45, 2.2 and 2.25. A bond to O is broken or made if it passes that by 0.15 Å on both sides. Coordinates are in Å from the O, the vacant site, the H or the middle of two H.", "film's_making": "The film is modelled by 8 cubic, periodic and stoichiometric cells of 154 atoms, with no surface and no hydrogen of their own. A learned potential cooled each from a melt, at 10 K/ps from 1,900 to 700 K, at no pressure. r²SCAN relaxed the cells to zero pressure, though a cube keeps a shear stress of about 1 GPa, and aged them: it put a vacancy (neutral, and +2) or a proton at each O, or a hydride beside each metal atom, relaxed, undid that and relaxed again, and kept any form that was over 0.04 eV lower with no O–O or metal–metal bond. A wider search can still find lower ones. A sputtered or ALD film isn't made so, and its structure may differ.", "known_errors": "At 34 sites r²SCAN's search was repeated with twice the effort and another seed. Of their 60 forms, 49 kept their energy within 0.05 eV. Seven came out lower, by up to 0.4 eV (about 30% of r²SCAN's gap), and four higher, by up to 0.75. Forms in five compositions were relaxed again in cells eight times as large, in r²SCAN at the lower cutoff and with no new search. Some bare vacancies then gave their electrons to the band, and fell by 0.4 to 1.5 eV (30% of r²SCAN's gap or more), so the small cell can hold forms that a film wouldn't. They were all three neutral ones whose filled level lay within 0.3 eV of the conduction edge, three of 13 from there to 0.7, and seven of nine at +1 within 0.6, but none of 13 deeper forms. With electrons kept at the defect, 39 levels moved by 0.05 eV (root mean square; 4% of that gap), and 81 formation energies by 0.06, but 20 others, in which more than five atoms move over 0.5 Å, by 0.18 (15%). At the same structures, 16 r²SCAN levels differed in VASP by 0.04 eV, and 40 formation energies by 0.07 (root mean squares; 3 and 5% of the gap). From each method's conduction edge, 29 levels lay on average 0.57 eV higher in r²SCAN than in the RPA with G₀W₀'s edge, and 0.40 higher in HSE06 (19 and 14% of G₀W₀'s gap). DD-PBE0's and HISS's differed from the RPA's by 2 and 5% of it (root mean squares), though their gaps are 17% wider. Those tests were made before starts that rearrange the film were added at −1. With about twice the starts, that form's energy then stayed within 0.05 eV at 11 of 16 sites, fell at two, by up to 0.7 eV (about half of r²SCAN's gap), and rose at three, by up to 0.5. In cells eight times as large, 20 forms with two electrons trapped beside one H were relaxed again too. Five of the nine whose filled level lay over r²SCAN's conduction edge or within 0.3 eV of it gave them to the band, but none of 11 deeper ones. With their electrons kept, their levels moved by 0.05 eV (root mean square; 3% of r²SCAN's gap). ", "lab_check": "We found no measured thermodynamic level or formation energy of this defect in an amorphous film, so those and their trends with composition are unchecked. In crystalline ZnO, r²SCAN makes H on an O site a shallow donor, as is observed. Five of hydrogen's harmonic wavenumbers in crystalline ZnO and In₂O₃ were 5.3% from measured ones in r²SCAN (root mean square, with the stretches' anharmonicity taken out), which just misses our bar of 5%. This defect's two were 8% low and 5% high. HSE06's gap of amorphous InGaZnO₄ is 21% under measured ones, and DD-PBE0's and HISS's are 8 to 9% over.", "cell": {"atoms": "In7 Ga21 Zn42 O84", "side_Å": 12.59, "film's_density_g/cm³": 5.44}, "site": "cell 7, site 102 (GaZn3), an O that was chosen at random, apart from its cell's others", "that_O_in_the_perfect_film": {"its_metals_(and_how_many_O_each_has)": "Zn at 1.90 Å (3 O), Ga at 1.92 Å (4 O), Zn at 2.03 Å (4 O), Zn at 2.12 Å (4 O)", "Bader_charge_e": -1.29, "electron's_potential_energy_over_the_mean_at_O_eV": -0.68, "atoms_within_3.5_Å_xyz": "O 0.00 0.00 0.00; Zn -1.15 1.12 1.02; Ga 0.00 -1.79 0.70; Zn -0.29 0.22 -2.00; Zn 1.84 0.80 0.68; O 1.13 -2.54 -0.51; O 0.74 -1.60 2.37; O 2.04 2.03 -0.74; O -1.69 -2.48 0.35; O -0.77 2.91 0.60; O -1.44 -1.35 -2.43; O 3.23 -0.63 0.60; O -2.41 0.85 2.33"}, "cell's_gap_eV": {"r²SCAN": 1.67, "HSE06": 2.87, "DD-PBE0": 3.94, "HISS": 3.77, "HSE06, relaxed": 2.91}, "calculated_static_permittivity_in_the_correction": 11.7, "charges": [{"charge": "+1", "starting_structures": "28", "hydrogen_is": "H on metal", "hydrogen": [{"nearest_O_Å": 2.568, "its_metals": "Zn at 1.58 Å (2 O), Zn at 1.75 Å (3 O)", "Bader_charge_e": -0.41}], "from_the_chosen_site_Å": 0.83, "film's_change": {"furthest_move": "Ga by 0.78 Å", "move_over_0.5_Å": "1 Ga, 1 O and 2 Zn", "bonds_broken": "2 Zn–O", "bonds_made": "1 In–O, 1 Ga–O and 1 Zn–O"}, "atoms_within_3.5_Å_xyz": "H 0.00 0.00 0.00; Zn -0.40 1.03 1.12; Zn 0.38 0.31 -1.67; O -0.67 -1.37 -2.06; O 2.27 1.65 -0.47; O -0.96 -2.59 0.76; Ga -1.81 -2.08 -0.80; Ga 0.76 -2.51 1.41; O 0.15 2.79 1.36; O -1.54 0.82 2.58; O -0.58 1.89 -2.50; O 1.89 -2.67 0.00; Zn 3.13 1.04 1.08; O -3.29 -1.02 -0.49", "H's_wavenumbers_cm⁻¹": [1744, 885, 497], "formation_energy_eV": {"r²SCAN": 3.52, "HSE06": 3.64, "DD-PBE0": 4.1, "HISS": 4.17, "HSE06, relaxed": 3.66}, "of_which_the_images'_correction_in_r²SCAN_eV": 0.11, "a_lower_form_one_hop_away": {"hop": "from H on metal to a hydroxyl", "barrier_in_r²SCAN_eV": 0.96, "formation_energy_eV": {"r²SCAN": 3.17, "HSE06": 3.33, "DD-PBE0": 3.87, "HISS": 4.15, "HSE06, relaxed": 3.34}}, "to_add_for_a_free_energy_eV": {"for its O, against 0.2 bar of O₂": {"100 °C": -0.4}, "for its H, against 0.05 bar of H₂": {"100 °C": 0.31}, "note": "Those two gases can't be in equilibrium together. In H₂, water sets a far lower potential for O, which wasn't calculated."}}, {"charge": "0", "starting_structures": "12, of which 1 gave electrons to the conduction band and 1 trapped their charge elsewhere in the film", "hydrogen_is": "H on metal", "hydrogen": [{"nearest_O_Å": 2.592, "its_metals": "Zn at 1.63 Å (2 O), Zn at 1.69 Å (3 O)", "Bader_charge_e": -0.42}], "trapped_electrons": {"of_the_highest_filled_level": "Ga with 3 O has 23% (and gains 0.46 e), Zn with 2 O has 18% (and gains 0.31 e)", "closest_of_those_metals": "Ga–Zn at 2.69 Å, against 3.14 in the perfect film"}, "from_the_chosen_site_Å": 1.74, "film's_change": {"furthest_move": "Zn by 0.63 Å", "move_over_0.5_Å": "3 Zn and 2 O", "bonds_broken": "2 Zn–O", "bonds_made": "1 In–O and 1 Zn–O"}, "trapped_electrons'_Kohn–Sham_level_eV": {"r²SCAN": -0.34, "HSE06": -1.03, "DD-PBE0": -2.0, "HISS": -1.62, "HSE06, relaxed": -0.97}, "formation_energy_eV": {"r²SCAN": 4.57, "HSE06": 4.54, "DD-PBE0": 4.58, "HISS": 4.81, "HSE06, relaxed": 4.53}}, {"charge": "−1", "starting_structures": "49, of which 22 gave electrons to the conduction band, 5 went to another place or bonding and 2 trapped their charge elsewhere in the film", "hydrogen_is": "H on metal", "hydrogen": [{"nearest_O_Å": 2.581, "its_metals": "Zn at 1.67 Å (3 O), Zn at 1.70 Å (2 O)", "Bader_charge_e": -0.46}], "trapped_electrons": {"of_the_highest_filled_level": "Ga with 3 O has 15% (and gains 0.62 e), Zn with 2 O has 13% (and gains 0.42 e), Zn with 3 O has 10% (and gains 0.27 e)", "closest_of_those_metals": "Ga–Zn at 2.52 Å, against 3.14 in the perfect film"}, "from_the_chosen_site_Å": 1.95, "film's_change": {"furthest_move": "Zn by 0.66 Å", "move_over_0.5_Å": "2 Zn and 1 O", "bonds_broken": "2 Zn–O", "bonds_made": "1 In–O"}, "atoms_within_3.5_Å_xyz": "H 0.00 0.00 0.00; Zn 0.92 -0.42 -1.33; Zn 0.68 0.06 1.56; O 0.19 1.25 -2.25; O 0.08 -2.19 -1.66; O 1.13 1.91 1.82; Zn 0.08 2.68 -1.03; O -0.69 0.10 2.93; Ga -1.01 -2.83 -0.30; O -2.52 -1.80 -0.06; Ga 1.60 -2.28 1.66; O -2.98 0.83 1.16; Ga -3.30 -0.20 -0.34; O -0.06 -3.19 1.23; Zn -1.52 0.87 -3.03", "H's_wavenumbers_cm⁻¹": [1550, 972, 574], "trapped_electrons'_Kohn–Sham_level_eV": {"r²SCAN": -0.51, "HSE06": -1.26, "DD-PBE0": -2.23, "HISS": -1.84, "HSE06, relaxed": -1.25}, "formation_energy_eV": {"r²SCAN": 4.48, "HSE06": 4.13, "DD-PBE0": 3.72, "HISS": 4.05, "HSE06, relaxed": 4.09}, "of_which_the_images'_correction_in_r²SCAN_eV": 0.11, "to_add_for_a_free_energy_eV": {"for its O, against 0.2 bar of O₂": {"100 °C": -0.4}, "for its H, against 0.05 bar of H₂": {"100 °C": 0.31}, "note": "Those two gases can't be in equilibrium together. In H₂, water sets a far lower potential for O, which wasn't calculated."}}], "level_(+1/−1)_from_the_conduction_edge_eV": {"r²SCAN": 0.48, "HSE06": 0.24, "DD-PBE0": -0.19, "HISS": -0.06, "HSE06, relaxed": 0.21}, "that_level_with_the_lower_forms_one_hop_away_eV": {"r²SCAN": 0.66, "HSE06": 0.4, "DD-PBE0": -0.07, "HISS": -0.05, "HSE06, relaxed": 0.37}, "stable_charge_at_the_conduction_edge,_before_any_hop": {"r²SCAN": "+1", "HSE06": "+1", "DD-PBE0": "−1", "HISS": "−1", "HSE06, relaxed": "+1"}, "those_methods_agree_on_it": false, "formation_energy_of_this_site's_vacancy_with_no_H,_before_any_settling_elsewhere,_by_charge_eV": {"+2": {"r²SCAN": 3.7, "HSE06": 4.06, "DD-PBE0": 5.0, "HISS": 4.99, "HSE06, relaxed": 4.1}, "0": {"r²SCAN": 3.87, "HSE06": 3.76, "DD-PBE0": 3.86, "HISS": 4.25, "HSE06, relaxed": 3.75}}, "energy_of_filling_it_from_H₂,_for_each_H,_with_electrons_at_the_conduction_edge_eV": {"from charge 0 to +1": {"r²SCAN": -0.35, "HSE06": -0.12, "DD-PBE0": 0.24, "HISS": -0.08, "HSE06, relaxed": -0.09}, "from charge +2 to +1": {"r²SCAN": -0.18, "HSE06": -0.42, "DD-PBE0": -0.9, "HISS": -0.82, "HSE06, relaxed": -0.44}}, "notes": ["At charge 0, in r²SCAN, the highest filled level lies over the conduction edge or within 0.6 eV of it, so in a larger cell the band may take its electrons.", "At charge −1, a start in which the vacancy or its H went to another place or bonding lay 0.6 eV lower in the search."], "note_on_the_runs": "A run of rough relaxations has up to four, with the time of all and the steps of the longest.", "run_times": ["rough r²SCAN relaxations of a search, in our DFT code, 21 runs (154 atoms): 41 to 862 s each on 8 vCPUs (AMD EPYC, Intel Xeon).", "relaxations with a learned potential, and not DFT (154 atoms): 5 s on one shared H100.", "rough r²SCAN relaxations of a search, in our DFT code, 28 runs (154 atoms): 88 to 1,361 s each on 4 vCPUs (AMD EPYC, Intel Xeon).", "r²SCAN relaxation and single point, in our DFT code, 3 runs (154 atoms): 235 to 733 s each on 8 vCPUs (AMD EPYC, Intel Xeon).", "single points in HSE06, DD-PBE0, HISS, with the search for lower states, in our DFT code, 2 runs (154 atoms): 34 to 49 s each on one H200.", "HSE06 relaxation and single point, in our DFT code, 2 runs (154 atoms): 21 to 24 s each on one H200.", "r²SCAN force constants by finite differences, in our DFT code, 3 runs (154 atoms): 219 to 308 s each on 8 vCPUs (AMD EPYC, Intel Xeon).", "single points in HSE06, DD-PBE0, HISS, with the search for lower states, in our DFT code, 2 runs (154 atoms): 63 to 141 s each on one H100.", "HSE06 relaxation and single point, in our DFT code, 2 runs (154 atoms): 23 to 73 s each on one H100.", "the molecule O₂ in each method, in our DFT code (2 atoms): 270 s on 8 vCPUs (AMD EPYC).", "the molecule H₂ in each method, in our DFT code (2 atoms): 46 s on one H200.", "r²SCAN relaxation and single point, in our DFT code (154 atoms): 21 s on one H200.", "single points in r²SCAN, HSE06, DD-PBE0, HISS, with the search for lower states, in our DFT code (154 atoms): 91 s on one H200.", "single points in HSE06, with the search for lower states, in our DFT code (154 atoms): 38 s on one H200."]}